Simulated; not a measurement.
{"formula": "C4H4BaO6", "space_group": "P2_12_12_1", "property": "band gap", "method": {"name": "HSE06, without phonons or spin–orbit coupling, but for the values that name the coupling", "program": "dft"}, "notes": ["HSE06's band edges were sought on its k-mesh, at points where the ground state's bands lie at or near their edges, and where its own levels pointed to a narrower gap. So a place that symmetry doesn't fix is usually taken from those bands, and is only rough.", "Coordinates of k are in the reciprocal axes of the conventional cell."], "structure": {"cell": {"a": 8.219, "b": 8.281, "c": 8.922}, "sites": [["Ba", "4a", 0.091, 0.2205, 0.2663], ["H", "4a", 0.008, 0.853, 0.8381], ["H", "4a", 0.0314, 0.6092, 0.7207], ["H", "4a", 0.1162, 0.8634, 0.4757], ["H", "4a", 0.1171, 0.6167, 0.977], ["C", "4a", 0.038, 0.0355, 0.6998], ["C", "4a", 0.0666, 0.5009, 0.9391], ["C", "4a", 0.1822, 0.1357, 0.6409], ["C", "4a", 0.2175, 0.3974, 0.9117], ["O", "4a", 0.0315, 0.9421, 0.4423], ["O", "4a", 0.0948, 0.8939, 0.7701], ["O", "4a", 0.1443, 0.2652, 0.5732], ["O", "4a", 0.1766, 0.9167, 0.1561], ["O", "4a", 0.1804, 0.5468, 0.3206], ["O", "4a", 0.2317, 0.2687, 0.9862]], "relaxed_in": "r²SCAN+rVV10", "starting_structure": "a measured one from the Crystallography Open Database"}, "values": {"band_gap_eV": 6.42, "gap_type": "direct", "valence_top_at": "near k = (0, 0.17, 0)", "conduction_bottom_at": "near k = (0, 0.17, 0)", "least_direct_gap_eV": 6.42, "band_gap_with_spin_orbit_eV": 6.41}, "ground_state": {"method": "r²SCAN+rVV10", "program": "dft", "energy_above_hull_meV_per_atom": 127, "band_gap_eV": 5.12, "magnetic_order": "none"}, "notes_on_the_results": {"notes": ["The conduction bands are as low at Γ, to within 0.01 eV.", "The gap with spin–orbit coupling is HSE06's, less the 0.01 eV that the coupling takes from the gap in r²SCAN on this structure."], "on_the_method": {"known_error": "In our tests on 19 crystals other than halides to which it gave over 6 eV, HSE06 missed the measured gap, mostly an edge of absorption, by 0.65 eV on average, and was usually too narrow."}}, "run_times": {"this_property": ["HSE06 single point with band energies (60 atoms, 3×3×3 k-mesh, bands at 10 k-points): 60 s on 32 vCPUs (AMD EPYC).", "r²SCAN single point, 2 runs (60 atoms): 15 s (3×3×3 k-mesh) and 32 s (72 k-points) on 16 vCPUs (AMD EPYC).", "r²SCAN single point with band energies, 2 runs (60 atoms, 3×3×3 k-mesh): 30 s (bands at 23 k-points) and 50 s (bands at 42 k-points) on 16 vCPUs (AMD EPYC).", "r²SCAN+SOC single point with band energies (60 atoms, 3×3×3 k-mesh, with a search for the band edges over many further k-points): 3.8 min on 16 vCPUs (AMD EPYC).", "Together these used 2.1 vCPU-hours.", "Of these, the runs added for a study of the band edges with spin–orbit coupling (methods run: r²SCAN, r²SCAN+SOC) used 95 vCPU-minutes.", "A calculation may also rest on runs that weren't added for it."]}}